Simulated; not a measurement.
{"formula": "TlGaGeF6", "space_group": "C2", "property": "relaxed structure and formation energy", "method": {"name": "r²SCAN", "program": "our DFT code", "known_error": "On layered and molecular crystals in our tests, it missed measured formation enthalpies by 0.09 eV per atom on average, and without dispersion forces made volumes 4% too large. Its competing phases and elements may have used any of our builds. Put on one zero, their energies agreed within 0.13 meV per atom in nine of ten, but about one magnetic run in fifty ended in another state."}, "notes": ["The values with spin–orbit coupling rest on a further run, with no atom moved. All the others leave it out. In our tests on six compounds, our DFT code and VASP differed by 0.01 eV per atom on average in the coupling's effect on the formation energy.", "The hull is built from a list of measured and predicted phases of these elements, in the same method. Most of those were relaxed by a learned potential and then loosely by DFT, which in a few left the potential's cell as it was.", "Without spin–orbit coupling, which lowers free atoms of Tl, Pb, Bi and Po, the cohesive energy is too high.", "A label such as F1 counts that element's sites, in the structure's order.", "Our list of phases has no other structure of this formula, so none was compared.", "Without spin–orbit coupling, the gap in r²SCAN of a halide of Tl or Pb is typically about 10% too narrow.", "With spin–orbit coupling a gap in r²SCAN is usually too narrow, so it needn't be nearer the real one than the gap without."], "values": {"formation_energy_eV_per_atom": -2.406, "energy_above_hull_meV_per_atom": 115, "cohesive_energy_eV_per_atom": 3.97, "band_gap_eV": 4.8, "gap_is_direct": false, "least_direct_gap_eV": 4.82, "density_g_per_cm3": 4.8, "volume_Å3_per_atom": 17.73, "magnetic_order": "none", "formation_energy_with_spin_orbit_eV_per_atom": -2.383, "band_gap_with_spin_orbit_eV": 4.55, "least_direct_gap_with_spin_orbit_eV": 4.58, "dimensions_of_bonding": 2, "is_polar": true, "nearest_neighbours_Å": {"Ga–F": 1.82, "Ge–F": 1.95, "Tl–F": 2.71}, "neighbours": {"Tl": "6 F (2 at 2.71, 2 at 2.85 and 2 at 3.13 Å) [2 more F at 3.32 Å]", "Ga": "6 F (2 at 1.82, 2 at 1.92 and 2 at 2.00 Å) [GaF₆ octahedron, angles 78 to 101°]", "Ge": "4 F (2 at 1.95 and 2 at 2.09 Å) [GeF₄, all to one side, with angles of 75, 84, 87 and 156°]", "F1": "1 Ga at 1.82 Å and 1 Tl at 2.71 Å (Ga–F–Tl 140°)", "F2": "1 Ga at 1.92 Å, 1 Ge at 2.09 Å (Ga–F–Ge 102°) and 1 Tl at 3.13 Å", "F3": "1 Ge at 1.95 Å, 1 Ga at 2.00 Å (Ge–F–Ga 104°) and 1 Tl at 2.85 Å"}, "shortest_distances_of_other_pairs_Å": {"Ga–Ge": 3.12}, "lowest_mixture_of_other_formulas": [{"formula": "Tl2GeF6", "space_group": "P-3m1", "share_of_atoms": 0.5, "formation_energy_eV_per_atom": -2.462, "structure_is_from": "the Materials Project"}, {"formula": "GaF3", "space_group": "R-3c", "share_of_atoms": 0.444, "formation_energy_eV_per_atom": -2.903, "structure_is_from": "the Materials Project"}, {"formula": "Ge", "share_of_atoms": 0.056}], "energy_above_that_mixture_meV_per_atom": 115}, "structure": {"cell": {"a": 5.078, "b": 11.635, "c": 5.416, "beta": 94.38}, "sites": [["Tl", "2a", 0, 0, 0], ["Ga", "2b", 0, 0.6572, 0.5], ["Ge", "2b", 0, 0.3133, 0.5], ["F", "4c", 0.0944, 0.5498, 0.279], ["F", "4c", 0.1406, 0.7759, 0.3012], ["F", "4c", 0.1516, 0.1884, 0.3159]], "relaxed_in": "r²SCAN", "before_relaxation": {"source": "a calculated one from the Alexandria database", "space_group": "C2", "cell": {"a": 5.404, "b": 10.769, "c": 5.733, "beta": 91.09}, "sites": [["Tl", "2a", 0, 0, 0], ["Ga", "2b", 0, 0.662, 0.5], ["Ge", "2b", 0, 0.3254, 0.5], ["F", "4c", 0.1064, 0.5404, 0.292], ["F", "4c", 0.1507, 0.7907, 0.3095], ["F", "4c", 0.1784, 0.1867, 0.3234]]}}, "notes_on_the_results": {"notes": ["DFT reaches this structure both by itself and after a learned potential has taken the relaxation's first steps. No distortion of lower symmetry was looked for, except any that an order of spins or orbitals brings, so the crystal may be unstable against one.", "Through its 6 F, Tl shares corners with 6 Ga and 4 Ge. Through its 6 F, Ga shares edges with 2 Ge, and corners with 6 Tl. Through its 4 F, Ge shares edges with 2 Ga, and corners with 4 Tl.", "The strongest bonds, judged by their lengths, form layers, and the shortest contact between those is Ge–F at 3.05 Å.", "The formation energy is relative to hcp Tl, α-Ga, diamond Ge and F₂ molecules.", "No moments survive from a start with parallel spins.", "The band gap is indirect, from a point near k = (0.27, 1, 0.4) to the zone-boundary point k = (0, 1, 0.5). The least direct gap lies at the zone-boundary point k = (0, 1, 0.5). Here k is in the reciprocal axes of the conventional cell."]}, "run_times": {"relaxation_and_ground_state": ["The learned potential PET-MAD, first guess at the structure, which DFT may not use (9 atoms): 12 s on 4 vCPUs (Intel Xeon).", "Our DFT code, r²SCAN single point, 3 runs (9 atoms): from 9 s to 22 s (both of those: 60 k-points, spin-polarised) on 4 vCPUs (Intel Xeon), summing to 44 s.", "Our DFT code, r²SCAN relaxation, 3 runs (9 atoms): from 17 s (36 k-points, 4 steps) to 36 s (60 k-points, 9 steps) on 4 vCPUs (Intel Xeon), summing to 78 s.", "Our DFT code, r²SCAN relaxation (9 atoms, 288 k-points, 2 steps): 14 s on 16 vCPUs (Intel Xeon).", "Our DFT code, r²SCAN single point with band energies, 3 runs (9 atoms, 60 k-points): from 8 s (bands at 10 k-points) to 22 s (bands at 78 k-points) on 4 vCPUs (Intel Xeon), summing to 47 s.", "Our DFT code, r²SCAN+SOC single point with band energies, 2 runs (9 atoms, 36 k-points): 11 s (bands at 12 k-points) and 14 s (with a search for the band edges over many further k-points) on 16 vCPUs (Intel Xeon).", "Together these used 22 vCPU-minutes."]}}